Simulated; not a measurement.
{"formula": "ScFe6Ge4", "space_group": "R-3m", "property": "phonon spectrum", "method": {"name": "harmonic phonons by finite displacements in r²SCAN", "program": "The DFT code for the forces and phonopy 4.13 for the interpolation, with our own scripts for the force constants and sums", "known_error": "In our tests on crystals that r²SCAN makes magnetic metals, the highest optical frequency at Γ, without any longitudinal shift, was typically 4% from the measured one and at worst 19% (12 crystals), but it gave a stable ferromagnet (hcp Co) a large imaginary mode in two programs."}, "notes": ["The force constants are from frozen waves at 4 distinct wavevectors, on a superlattice that is at least 10 Å across. One 10.5 Å across wasn't run, since it might have passed our limits on one calculation's memory, time or number of runs.", "The electrons are smeared by 0.15 eV, which weakens any anomaly that comes from the Fermi surface.", "The sums over the modes are given whether or not the crystal survives to each temperature, and leave out anharmonicity, thermal expansion, the electrons' part and the spins' part.", "The k-points can move a metal's low modes far: in our tests a denser mesh raised one by half in one metal, and made a large imaginary one real in another.", "An instability that the Fermi surface causes between the calculated wavevectors could be missed, as could a weak one to a uniform strain.", "The Debye temperature is that of a Debye spectrum with the same mean frequency, and can lie far from the usual one, which rests on the sound waves.", "The dispersion's lines are in the reciprocal axes of the conventional cell, and run from Γ up to the wave that doubles the primitive cell. A point with * is interpolated, which is least sure for the lowest branches, and can make a real mode imaginary.", "Wavevectors q are in the reciprocal axes of the conventional cell.", "The remaining notes are on the crystal's structure and ground state.", "r²SCAN can give a metal moments that are too large, or that the real one lacks, and can choose the wrong order."], "structure": {"cell": {"a": 5.095, "c": 19.977}, "sites": [["Sc", "3a", 0, 0, 0], ["Fe", "18h", 0.1623, 0.8377, 0.4368], ["Ge", "6c", 0, 0, 0.1306], ["Ge", "6c", 0, 0, 0.3329]], "relaxed_in": "r²SCAN", "starting_structure": "a calculated one from the Materials Cloud three-dimensional crystals database, as copied in the data set Massive Atomic Diversity"}, "values": {"has_imaginary_modes": false, "highest_frequency_cm-1": 334, "optical_frequencies_at_gamma_cm-1": [81, 81, 110, 110, 140, 140, 159, 159, 165, 165, 171, 186, 187, 190, 198, 210, 210, 221, 221, 230, 230, 247, 252, 255, 255, 277, 277, 291, 314, 327], "frequencies_at_zone_boundary_cm-1": {"q = (0, 0, 3/2)": [46, 46, 63, 63, 107, 113, 113, 130, 130, 150, 169, 169, 171, 171, 175, 184, 194, 196, 196, 201, 211, 211, 239, 242, 242, 248, 255, 255, 277, 277, 292, 313, 334], "q = (0, 1/2, 1)": [97, 102, 109, 115, 121, 126, 126, 129, 140, 148, 150, 172, 174, 174, 176, 177, 185, 206, 208, 212, 214, 215, 218, 221, 238, 242, 247, 252, 261, 273, 294, 299, 329], "q = (1/2, 0, 1/2)": [98, 98, 104, 108, 115, 125, 126, 134, 140, 148, 151, 160, 168, 176, 180, 191, 198, 198, 207, 210, 215, 218, 227, 230, 230, 239, 251, 253, 254, 278, 290, 296, 328]}, "dispersion_cm-1": {"(ζ, 0, 0)": {"ζ = 0": [0, 0, 0, 81, 81, 110, 110, 140, 140, 159, 159, 165, 165, 171, 186, 187, 190, 199, 210, 210, 221, 221, 230, 230, 247, 252, 255, 255, 277, 277, 291, 314, 327], "ζ = 3/4*": [73, 82, 88, 99, 107, 116, 124, 133, 136, 143, 158, 164, 166, 175, 180, 184, 190, 197, 206, 206, 213, 213, 232, 240, 241, 246, 249, 252, 268, 272, 292, 306, 331], "ζ = 3/2": [97, 102, 109, 115, 121, 126, 126, 129, 140, 148, 150, 172, 174, 174, 176, 177, 185, 206, 208, 212, 214, 215, 218, 221, 238, 242, 247, 252, 261, 273, 294, 299, 329]}, "(ζ, ζ, 0)": {"ζ = 0": [0, 0, 0, 81, 81, 110, 110, 140, 140, 159, 159, 165, 165, 171, 186, 187, 190, 199, 210, 210, 221, 221, 230, 230, 247, 252, 255, 255, 277, 277, 291, 314, 327], "ζ = 1/3*": [97, 104, 112, 118, 120, 121, 127, 137, 140, 144, 155, 161, 171, 174, 177, 189, 198, 204, 211, 214, 218, 220, 223, 227, 227, 232, 241, 248, 256, 285, 290, 291, 328], "ζ = 1/2": [97, 102, 109, 115, 121, 126, 126, 129, 140, 148, 150, 172, 174, 174, 176, 177, 185, 206, 208, 212, 214, 215, 218, 221, 238, 242, 247, 252, 261, 273, 294, 299, 329]}, "(0, 0, ζ)": {"ζ = 0": [0, 0, 0, 81, 81, 110, 110, 140, 140, 159, 159, 165, 165, 171, 186, 187, 190, 199, 210, 210, 221, 221, 230, 230, 247, 252, 255, 255, 277, 277, 291, 314, 327], "ζ = 3/4*": [27, 27, 75, 75, 77, 109, 109, 137, 137, 141, 163, 163, 168, 168, 185, 192, 197, 207, 207, 211, 211, 215, 225, 239, 239, 252, 255, 255, 277, 277, 297, 309, 332], "ζ = 3/2": [46, 46, 63, 63, 107, 113, 113, 130, 130, 150, 169, 169, 171, 171, 175, 184, 194, 196, 196, 201, 211, 211, 239, 242, 242, 248, 255, 255, 277, 277, 292, 313, 334]}}, "density_of_states": {"bin_width_cm-1": 20, "percent_of_modes": [0, 0, 1, 2, 5, 8, 9, 8, 11, 9, 12, 11, 10, 5, 5, 2, 3]}, "mean_frequency_cm-1": 191, "mean_frequency_by_element_cm-1": {"Sc": 213, "Fe": 198, "Ge": 175}, "debye_temperature_of_the_mean_frequency_K": 367, "widest_gap_cm-1": 13, "branch_groups": [{"branches": 32, "range_cm-1": [0, 314], "kinetic_energy_percent": {"Fe": 56, "Ge": 36}}, {"branches": 1, "range_cm-1": [327, 334], "kinetic_energy_percent": {"Sc": 44, "Ge": 40, "Fe": 16}}], "zero_point_energy_meV_per_atom": 35.6, "vibrational_free_energy_meV_per_atom": {"50 K": 35, "100 K": 33, "200 K": 17, "298 K": -8, "600 K": -130, "1000 K": -350}, "vibrational_entropy_J_per_K_mol_atoms": {"50 K": 1.8, "100 K": 8.2, "200 K": 20.7, "298 K": 29.6, "600 K": 46.3, "1000 K": 58.9}, "isochoric_heat_capacity_J_per_K_mol_atoms": {"50 K": 4.9, "100 K": 14.0, "200 K": 21.1, "298 K": 23.1, "600 K": 24.5, "1000 K": 24.8}, "isochoric_specific_heat_at_298_K_J_per_g_K": 0.379, "mean_on_site_force_constant_N_per_m": {"Sc": 131, "Fe": 141, "Ge": 150}, "rms_displacement_along_one_axis_at_298_K_Å": {"Sc": 0.077, "Fe": 0.075, "Ge": 0.075}, "rms_displacement_along_one_axis_at_0_K_Å": {"Sc": 0.045, "Fe": 0.042, "Ge": 0.039}, "rms_displacement_by_axis_at_298_K_Å": {"Sc": {"c": 0.068, "perpendicular to c": 0.081}, "Fe": {"c": 0.082, "perpendicular to c": 0.071}, "Ge": {"c": 0.065, "perpendicular to c": 0.08}}}, "ground_state": {"method": "r²SCAN", "program": "dft", "energy_above_hull_meV_per_atom": 0, "magnetic_order": "antiferromagnetic"}, "notes_on_the_results": {"notes": ["The zone's boundary is listed only where a wave doubles the cell. The softest mode there has 50% of its kinetic energy on Fe and 42% on Ge, and moves the atoms mostly perpendicular to c.", "The forces are those of its calculated antiferromagnetic order at 0 K."]}, "run_times": {"this_property": ["r²SCAN single point, 38 runs (spin-polarised): from 40 s (22 atoms, 392 k-points) to 13 min (44 atoms, 196 k-points) on 16 vCPUs, summing to 4.1 h.", "phonopy, phonon spectrum and thermal properties from given force constants (11 atoms): 2 s on 4 vCPUs (AMD EPYC).", "phonopy, phonon density of states from given force constants (11 atoms): 2 s on 4 vCPUs (AMD EPYC).", "phonopy, phonon dispersion from given force constants (11 atoms): 1 s on 4 vCPUs (AMD EPYC).", "Together these used 65 vCPU-hours."]}}